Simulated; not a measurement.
{"formula": "Sr2Fe2As2N", "space_group": "C2/m", "property": "relaxed structure and formation energy", "method": {"name": "r²SCAN", "program": "dft", "known_error": "On compounds other than oxides and halides in our tests, it missed measured formation enthalpies by 0.06 eV per atom and volumes by 1.6% on average. Its competing phases and elements may have used any of our builds. Put on one zero, their energies agreed within 0.13 meV per atom in nine of ten, but about one magnetic run in fifty ended in another state."}, "notes": ["A learned potential took the relaxation's first steps, and DFT finished it. No distortion of lower symmetry was looked for, except any that an order of spins or orbitals brings, so the crystal may be unstable against one.", "The hull is built from a list of measured and predicted phases of these elements, in the same method. Most of those were relaxed by a learned potential and then loosely by DFT, which in a few left the potential's cell as it was.", "In our tests the cohesive energies of 22 transition metals missed by 0.4 eV per atom on average, and a compound carries its elements' errors in proportion.", "Our list of phases has no other structure of this formula, so none was compared.", "Its gap is called direct or indirect in the zone of the magnetic cell, which is 4 times as large as the crystal's primitive cell and folds its bands.", "r²SCAN's large moments can open a gap in a chalcogenide or pnictide of Fe, Co or Ni that is really a metal, as FeSe is, though a real gap may also be over twice as wide.", "r²SCAN can choose the wrong magnetic order, or give one to a crystal that really has none."], "caution": "Some of these results are doubtful; see the notes after them.", "structure": {"cell": {"a": 11.432, "b": 3.969, "c": 7.228, "beta": 122.27}, "sites": [["Sr", "4i", 0.4489, 0, 0.7056], ["Fe", "4i", 0.1798, 0, 0.066], ["As", "4i", 0.1875, 0, 0.7301], ["N", "2a", 0, 0, 0]], "relaxed_in": "r²SCAN", "before_relaxation": {"source": "a calculated one from the Alexandria database", "space_group": "C2/m", "cell": {"a": 11.078, "b": 3.947, "c": 7.171, "beta": 123.79}, "sites": [["Sr", "4i", 0.4446, 0, 0.698], ["Fe", "4i", 0.1777, 0, 0.0615], ["As", "4i", 0.1904, 0, 0.745], ["N", "2a", 0, 0, 0]]}}, "values": {"formation_energy_eV_per_atom": -0.887, "energy_above_hull_meV_per_atom": 0, "cohesive_energy_eV_per_atom": 4.24, "band_gap_eV": 0.55, "gap_is_direct": false, "least_direct_gap_eV": 0.62, "density_g_per_cm3": 5.4, "volume_Å3_per_atom": 19.8, "magnetic_order": "antiferromagnetic", "kind_of_order_is_decided_in_this_method": true, "net_moment_μB_per_formula_unit": 0.0, "dimensions_of_bonding": 3, "is_polar": false, "nearest_neighbours_Å": {"Fe–N": 1.84, "Fe–As": 2.45, "Sr–N": 2.73}, "neighbours": {"Sr": "2 N at 2.73 Å (93° apart), 5 As (1 at 3.09, 2 at 3.30 and 2 at 3.32 Å) and 2 Fe at 3.22 Å [1 more As at 3.98 Å]", "Fe": "1 N at 1.84 Å and 3 As (2 at 2.45 and 1 at 2.48 Å) [FeNAs₃ tetrahedron, angles 105 to 114°]", "As": "3 Fe (2 at 2.45 and 1 at 2.48 Å) and 5 Sr (1 at 3.09, 2 at 3.30 and 2 at 3.32 Å)", "N": "2 Fe at 1.84 Å (180° apart) and 4 Sr at 2.73 Å"}, "shortest_distances_of_other_pairs_Å": {"Fe–Fe": 3.01, "Sr–Sr": 3.73}, "lowest_mixture_of_other_formulas": [{"formula": "SrAs", "space_group": "P-62m", "share_of_atoms": 0.571, "formation_energy_eV_per_atom": -1.291, "structure_is_from": "the Materials Project"}, {"formula": "FeN", "space_group": "F-43m", "share_of_atoms": 0.245, "formation_energy_eV_per_atom": -0.15, "structure_is_from": "the Materials Project"}, {"formula": "Fe8N", "space_group": "I4/mmm", "share_of_atoms": 0.184, "formation_energy_eV_per_atom": -0.06, "structure_is_from": "the Materials Project"}], "energy_above_that_mixture_meV_per_atom": -101}, "notes_on_the_results": {"notes": ["Through its 5 As and 2 N, Sr shares faces with 3 Sr, edges with 5 Sr and 6 Fe, and corners with 6 Sr and 7 Fe. Through its 3 As and 1 N, Fe shares edges with 6 Sr and 2 Fe, and corners with 7 Sr and 3 Fe (Fe–N/As–Fe 108 to 180°).", "The formation energy is relative to fcc Sr (ferromagnetic in r²SCAN, unlike the real metal; the moments lower that metal by about 8 meV per Sr atom), ferromagnetic bcc Fe, black As (not its usual form) and N₂ molecules.", "The relaxed crystal is itself among the listed phases, one from Alexandria.", "In its magnetic order, a distortion shifts atoms by up to 0.02 Å, which is averaged out in the structure that is given."]}, "run_times": {"relaxation_and_ground_state": ["The learned potential PET-OMat, first guess at the structure, which DFT may not use (7 atoms): 8 s on 4 vCPUs (Intel Xeon).", "r²SCAN single point, 9 runs (7 atoms): from 9 s (225 k-points, light settings) to 23 s (225 k-points, spin-polarised, light settings) on 4 vCPUs (AMD EPYC), summing to 2.6 min.", "r²SCAN single point, 16 runs (spin-polarised): from 7 s (14 atoms, 120 k-points, light settings) to 27 s (28 atoms, 72 k-points) on 16 vCPUs (AMD EPYC), summing to 3.9 min.", "r²SCAN relaxation, 7 runs: from 10 s (7 atoms, 288 k-points, 3 steps) to 46 s (28 atoms, 36 k-points, spin-polarised, 7 steps) on 16 vCPUs (AMD EPYC), summing to 2.8 min.", "r²SCAN single point with band energies, 3 runs (28 atoms, 72 k-points, spin-polarised): from 33 s (bands at 15 k-points) to 99 s (bands at 98 k-points) on 16 vCPUs (AMD EPYC), summing to 3.1 min.", "Together these used 2.8 vCPU-hours."]}}